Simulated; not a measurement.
{"formula": "Y4PTe3", "space_group": "Cmmm", "property": "orbital make-up of the electronic states", "method": {"name": "r²SCAN+rVV10, with Löwdin's projections of the states", "program": "our DFT code", "known_error": "In our tests on 61 crystals, our DFT code and VASP agreed within 0.05 eV on a centre and 1 point on a share nine times in ten, but another choice of orbitals often changes a share by 10 to 60% of itself, and typically moves a centre by 0.1 eV, or by 0.3 for an early metal's d and 0.7 for a metal's p."}, "notes": ["Our DFT code projects the states on free atoms' orbitals, made orthogonal by Löwdin's method, and our own script averages over energy, so counts and shares are approximate.", "A shell's centre is the mean energy of the middle 80% of its filled states, over all its element's atoms, and its marks are the means around their 10% and 90% points. Its count includes its share of the bonds, so a formally empty shell has one too.", "Energies are from the Fermi level, and states are counted down to −17 eV. A shell may have gaps between its marks, so its centre is a mean and needn't be a level. Weight in a distant band can pull a mark far out, and the centre too.", "Densities of states are of both spins, and are converged to about 5%, except beside narrow peaks and in dips. Those at the Fermi level are averaged over about 0.1 eV, so beside a steep edge they take in its tail.", "The rest of the states lies in shells that aren't named, such as most elements' outer s, or in no orbital, as between the atoms. Most metals' empty p shells aren't projected on, so their neighbours' counts and shares take in part of that weight.", "The d shell of Y is wide enough to take in part of the neighbours' states, so its weight in the filled states and at the Fermi level can be too high.", "These states are calculated without spin–orbit coupling, which would split Te 5p."], "values": {"filled_shells": {"Y 4d": {"electrons_per_atom": 2.2, "centre_eV": null, "lower_mark_eV": null, "upper_mark_eV": -0.4}, "P 3p": {"electrons_per_atom": 3.9, "centre_eV": -3.58, "lower_mark_eV": -4.8, "upper_mark_eV": -2.9}, "Te 5s": {"electrons_per_atom": 1.6, "centre_eV": -12.62, "lower_mark_eV": -13.2, "upper_mark_eV": -11.9}, "Te 5p": {"electrons_per_atom": 4.6, "centre_eV": -4.27, "lower_mark_eV": -5.6, "upper_mark_eV": -2.9}}, "states_at_the_fermi_level_per_eV_per_atom": 0.4, "mean_states_per_eV_per_atom_in_ranges_from_the_fermi_level": {"−1.5 to 0 eV": 0.25, "−0.3 to 0 eV": 0.34, "0 to 0.3 eV": 0.43, "0 to 1.5 eV": 0.61}, "shares_at_the_fermi_level_percent": {"Y 4d": 85, "Te 5p": 7, "P 3p": 1, "the rest": 6}, "states_at_the_fermi_level_per_eV_per_atom_of_its_element": {"Y 4d": 0.67, "P 3p": 0.042, "Te 5s": 0.004, "Te 5p": 0.074}}, "structure": {"cell": {"a": 8.661, "b": 12.095, "c": 4.197}, "sites": [["Y", "4g", 0.2846, 0, 0], ["Y", "4j", 0, 0.2729, 0.5], ["P", "2c", 0.5, 0, 0.5], ["Te", "2d", 0, 0, 0.5], ["Te", "4e", 0.25, 0.25, 0]], "relaxed_in": "r²SCAN+rVV10", "starting_structure": "a calculated one from the Alexandria database"}, "ground_state": {"method": "r²SCAN+rVV10", "program": "our DFT code", "energy_above_hull_meV_per_atom": 17, "magnetic_order": "none"}, "notes_on_the_results": {"notes": ["Part of Y 4d lies far down, among the s bands, which pull its lower mark down to −9.1 eV, and can pull its centre too, which comes out at −3.36 eV, so neither is given as a value.", "Within 1.5 eV of the Fermi level the density of states, per eV and atom and averaged over about 0.1 eV, is highest (0.96) at +1.35 eV. Within 1.5 eV of the Fermi level it is lowest (0.034) at the lower end of that range."]}, "run_times": {"this_property": ["Our DFT code, r²SCAN+rVV10 single point with density of states (8 atoms, 225 k-points, 1,600-point k-mesh for the density of states): 22 s on 16 vCPUs (AMD EPYC)."]}}